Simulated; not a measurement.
{"formula": "WCrRhIr", "space_group": "Pmmm", "property": "altermagnetism and spin splitting", "method": {"name": "r²SCAN", "program": "dft", "known_error": "Its classing of a given order agreed with a second analysis for all 137 antiferromagnets in our tests, so it is as sure as the calculated order and structure."}, "notes": ["The values leave out spin–orbit coupling.", "The remaining notes are on the crystal's structure and ground state.", "r²SCAN puts the magnetic metals Cr, Fe and Co too low in energy beside many of their compounds, so one that has been made can seem unstable, most of all where that element is among its competing phases.", "r²SCAN can give a metal moments that are too large, or that the real one lacks, and can choose the wrong order."], "structure": {"cell": {"a": 3.781, "b": 3.83, "c": 3.863}, "sites": [["W", "1a", 0, 0, 0], ["Cr", "1g", 0, 0.5, 0.5], ["Rh", "1d", 0.5, 0, 0.5], ["Ir", "1f", 0.5, 0.5, 0]], "relaxed_in": "r²SCAN", "starting_structure": "a calculated one from the Alexandria database"}, "values": {"is_altermagnet": false, "largest_spin_moment_within_a_sphere_μB": 2.02}, "ground_state": {"method": "r²SCAN", "program": "dft", "energy_above_hull_meV_per_atom": 65, "magnetic_order": "antiferromagnetic"}, "notes_on_the_results": {"notes": ["In the calculated order, spins are opposed in all of the Cr–Cr pairs at 3.78 Å and in all at 3.83 Å. The real crystal's pattern can be another.", "It isn't an altermagnet, since a translation takes one spin's atoms to the other's, which makes the two spins' bands the same at every k-point. None of the orders that were searched is one."]}}